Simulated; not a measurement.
{"pair": "N–Hg", "atomic_numbers": [7, 80], "series": ["Short-range repulsion between N and another atom", "Short-range repulsion between Hg and another atom"], "about": "The energy of two neutral atoms as they're pushed together, over that of the separate atoms in the same method. It sets how an ion scatters and slows in plasma etching, sputtering and implantation. Each value is that of the lowest electronic state found with the nuclei at rest. A real collision can be too fast to stay in that state, and can eject electrons, and in a solid the neighbours change the last few eV.", "method": "All-electron calculations in PySCF, spin-unrestricted, with scalar relativity (spin-free X2C), Gaussian nuclei, density fitting and no spin–orbit coupling. The basis is Dyall's uncontracted all-electron triple-zeta one, to which we added even-tempered diffuse functions, and d and f functions in its gaps. It has no counterpoise correction. Of the functionals, r²SCAN is the main one, and only ωB97M-V has a term for dispersion.", "search": "At each distance r²SCAN searched the spins and the numbers of filled σ, π, δ and φ orbitals, in the like double-zeta basis, with real orbitals and the symmetry C2v. It moved one electron at a time, tried the neighbouring distances' configurations and orbitals, and tried opposite spins on the two atoms. The other methods ranked up to twelve of its configurations within 2 eV of its lowest, in that basis. Its own lowest few and each of theirs were then run in the triple-zeta basis, where each method gives its lowest. They all start from r²SCAN's orbitals, so they can miss a state that it puts higher or lacks, as where Hartree–Fock would part the two spins further, or slide into another of the same symmetry. No solution's stability was tested, so one may be a saddle point, and too high. For each free atom, up to eight within 2 eV were run in every method. A d-block atom was also run from every high-spin filling of its s and d orbitals, and of their hybrids. Under about 100 eV, Hartree–Fock then made a like search of its own for the pair, and gives the lower of its two results. MP2 and CCSD(T) weren't run on that search's states.", "correlated_methods": "CCSD(T) is unrestricted MP2 in the triple-zeta basis, plus the difference between CCSD(T) and MP2 in the double-zeta one, without its highest empty orbitals. For the pair it's the lowest over the configurations that are lowest in r²SCAN, ωB97M-V or MP2. A run with an amplitude over 0.6 has broken down, and isn't counted, for the pair or for an atom. CCSD(T) also needs the same Hartree–Fock determinant in both bases. So under 100 eV it isn't given where a jump in the difference between their MP2 correlation energies suggests otherwise, as at about 0.2% of points. MP2 and CCSD(T) correlate the outer 17 of the 87 electrons, and are given only at distances where a gap still lies between those and the rest. In MP2 tests of four heavy pairs that freeze shallow shells, that raised the repulsion by up to 4% at 20 to 110 eV, and by up to 16% at a few eV.", "formulas": "ZBL, Kr–C and Molière aren't calculations of this pair. They're the general screened Coulomb formulas that simulators of sputtering and implantation use, with the last two on Firsov's screening length, as in SDTrimSP's manual (Mutzke et al., report IPP 2019-02).", "numerical_checks": "A sample of 89 pairs was searched again, about twice as widely. Atoms with open d shells are the hardest to search, and there is one such atom in 39 of those pairs, and two in 14. Of the sample's 1845 distances, the second search was over 0.05 eV lower at 5 (at worst by 0.08 eV, for Mg–La at 2.2 Å, or 4% of its energy of 2.11 eV), and the first at 4 (at worst by 0.12 eV, for Br–Zr at 2 Å, or 7.1% of its energy of -1.67 eV). At 24 test geometries of 12 pairs, a much finer grid, exact integrals on the same density, and dropping fewer nearly dependent functions each moved r²SCAN's repulsion by at most 0.004 eV, and at most 0.7%.", "lab_check": "This sort of pair hasn't been checked against measurements, which we have only for pairs of noble gases. Pairs of noble gases missed our check against 26 curves of 14 pairs, which were fitted to the scattering of fast beams between 1954 and 1974, and mostly come from one review (Leonas, Sov. Phys. Usp. 15, 266 (1973)). At the middles of those curves, from 0.4 to 78 eV, r²SCAN's closest approach is off by a mean 5.4% (the mark was 5%, the signed mean is +3.7% and the worst 13%), CCSD(T)'s by 5.4% and the ZBL formula's by 9.7%. In its changes between pairs, of a mean 0.61 Å, r²SCAN is off by 21% (the mark was a third), with the right sign in 219 of the 222 over 0.1 Å.", "free_atoms_in_r²SCAN": {"N": {"spin": 3, "highest_filled_level_eV": -8.89}, "Hg": {"spin": 0, "highest_filled_level_eV": -7.01}}, "energies_eV": [{"distance_Å": 0.2, "r²SCAN": 8793.0, "LDA": 8784.9, "PBE0": 8790.9, "ωB97M-V": 8792.2, "Hartree–Fock": 8791.0, "MP2": 8790.2, "CCSD(T)": 8790.5, "ZBL": 9832.8, "Kr–C": 9144.5, "Molière": 8932.4}, {"distance_Å": 0.25, "r²SCAN": 5450.8, "LDA": 5442.4, "PBE0": 5449.7, "ωB97M-V": 5451.4, "Hartree–Fock": 5453.0, "MP2": 5452.4, "CCSD(T)": 5452.7, "ZBL": 6046.8, "Kr–C": 5620.2, "Molière": 5640.8}, {"distance_Å": 0.3, "r²SCAN": 3552.5, "LDA": 3545.2, "PBE0": 3551.8, "ωB97M-V": 3553.1, "Hartree–Fock": 3555.9, "MP2": 3555.2, "CCSD(T)": 3555.4, "ZBL": 3937.1, "Kr–C": 3657.2, "Molière": 3806.2}, {"distance_Å": 0.35, "r²SCAN": 2389.9, "LDA": 2383.9, "PBE0": 2389.2, "ωB97M-V": 2390.0, "Hartree–Fock": 2391.8, "MP2": 2391.0, "CCSD(T)": 2391.3, "ZBL": 2674.5, "Kr–C": 2478.6, "Molière": 2687.4}, {"distance_Å": 0.4, "r²SCAN": 1667.5, "LDA": 1662.1, "PBE0": 1666.9, "ωB97M-V": 1667.6, "Hartree–Fock": 1669.2, "MP2": 1668.6, "CCSD(T)": 1668.8, "ZBL": 1878.0, "Kr–C": 1733.0, "Molière": 1958.8}, {"distance_Å": 0.45, "r²SCAN": 1200.7, "LDA": 1195.7, "PBE0": 1200.2, "ωB97M-V": 1200.9, "Hartree–Fock": 1202.6, "MP2": 1202.1, "CCSD(T)": 1202.3, "ZBL": 1354.4, "Kr–C": 1242.4, "Molière": 1460.7}, {"distance_Å": 0.5, "r²SCAN": 882.8, "LDA": 878.1, "PBE0": 882.4, "ωB97M-V": 883.0, "Hartree–Fock": 885.2, "MP2": 884.5, "CCSD(T)": 884.7, "ZBL": 998.4, "Kr–C": 909.3, "Molière": 1107.8}, {"distance_Å": 0.6, "r²SCAN": 489.4, "LDA": 485.4, "PBE0": 488.9, "ωB97M-V": 489.4, "Hartree–Fock": 491.4, "MP2": 490.7, "CCSD(T)": 490.9, "ZBL": 571.3, "Kr–C": 512.2, "Molière": 660.3}, {"distance_Å": 0.7, "r²SCAN": 279.4, "LDA": 276.0, "PBE0": 278.9, "ωB97M-V": 279.2, "Hartree–Fock": 281.1, "MP2": 280.1, "CCSD(T)": 280.4, "ZBL": 344.4, "Kr–C": 303.9, "Molière": 406.7}, {"distance_Å": 0.8, "r²SCAN": 165.1, "LDA": 162.2, "PBE0": 164.7, "ωB97M-V": 164.9, "Hartree–Fock": 167.1, "MP2": 165.5, "CCSD(T)": 165.9, "ZBL": 215.8, "Kr–C": 187.5, "Molière": 256.1}, {"distance_Å": 0.9, "r²SCAN": 100.4, "LDA": 97.81, "PBE0": 100.1, "ωB97M-V": 100.2, "Hartree–Fock": 103.0, "MP2": 100.6, "CCSD(T)": 101.2, "ZBL": 139.3, "Kr–C": 119.1, "Molière": 163.9}, {"distance_Å": 1.0, "r²SCAN": 62.0, "LDA": 59.67, "PBE0": 61.86, "ωB97M-V": 61.94, "Hartree–Fock": 65.19, "MP2": 62.17, "CCSD(T)": 62.85, "ZBL": 92.13, "Kr–C": 77.37, "Molière": 106.3}, {"distance_Å": 1.1, "r²SCAN": 38.39, "LDA": 36.29, "PBE0": 38.37, "ωB97M-V": 38.47, "Hartree–Fock": 41.95, "MP2": 38.53, "CCSD(T)": 39.27, "ZBL": 62.21, "Kr–C": 51.12, "Molière": 69.59}, {"distance_Å": 1.2, "r²SCAN": 23.63, "LDA": 21.74, "PBE0": 23.7, "ωB97M-V": 23.83, "Hartree–Fock": 27.39, "MP2": 23.78, "CCSD(T)": 24.51, "ZBL": 42.78, "Kr–C": 34.22, "Molière": 45.96}, {"distance_Å": 1.3, "r²SCAN": 14.4, "LDA": 12.71, "PBE0": 14.54, "ωB97M-V": 14.7, "Hartree–Fock": 18.21, "MP2": 14.58, "CCSD(T)": 15.26, "ZBL": 29.9, "Kr–C": 23.14, "Molière": 30.56}, {"distance_Å": 1.4, "r²SCAN": 8.677, "LDA": 7.166, "PBE0": 8.863, "ωB97M-V": 9.036, "Hartree–Fock": 12.41, "MP2": 8.923, "CCSD(T)": 9.478, "ZBL": 21.21, "Kr–C": 15.78, "Molière": 20.44}, {"distance_Å": 1.5, "r²SCAN": 5.201, "LDA": 3.847, "PBE0": 5.402, "ωB97M-V": 5.582, "Hartree–Fock": 8.656, "MP2": 5.902, "CCSD(T)": 5.944, "ZBL": 15.26, "Kr–C": 10.83, "Molière": 13.75}, {"distance_Å": 1.6, "r²SCAN": 3.152, "LDA": 1.934, "PBE0": 3.349, "ωB97M-V": 3.525, "Hartree–Fock": 5.792, "MP2": 3.584, "CCSD(T)": 3.8, "ZBL": 11.11, "Kr–C": 7.478, "Molière": 9.283}, {"distance_Å": 1.8, "r²SCAN": 1.221, "LDA": 0.421, "PBE0": 1.39, "ωB97M-V": 1.511, "Hartree–Fock": 2.784, "MP2": 1.86, "CCSD(T)": 1.888, "ZBL": 6.102, "Kr–C": 3.611, "Molière": 4.283}, {"distance_Å": 2.0, "r²SCAN": 0.316, "LDA": -0.196, "PBE0": 0.463, "ωB97M-V": 0.56, "Hartree–Fock": 1.573, "MP2": 0.996, "CCSD(T)": 0.866, "ZBL": 3.484, "Kr–C": 1.768, "Molière": 2.0}, {"distance_Å": 2.2, "r²SCAN": 0.029, "LDA": -0.385, "PBE0": 0.155, "ωB97M-V": 0.232, "Hartree–Fock": 1.0, "MP2": 0.578, "CCSD(T)": 0.467, "ZBL": 2.053, "Kr–C": 0.875, "Molière": 0.944}, {"distance_Å": 2.4, "r²SCAN": -0.044, "LDA": -0.378, "PBE0": 0.055, "ωB97M-V": 0.107, "Hartree–Fock": 0.646, "MP2": 0.336, "CCSD(T)": 0.272, "ZBL": 1.241, "Kr–C": 0.436, "Molière": 0.449}], "closest_approach": {"about": "The turning point of a head-on collision with that energy in the centre-of-mass frame, by interpolating each method's energies.", "values": [{"energy_eV": 1, "distance_Å": {"r²SCAN": 1.835, "LDA": 1.698, "PBE0": 1.863, "ωB97M-V": 1.884, "Hartree–Fock": 2.2, "MP2": 1.999, "CCSD(T)": 1.96, "ZBL": 2.488, "Kr–C": 2.162, "Molière": 2.185}, "formulas'_errors_in_%_of_r²SCAN's_distance": {"ZBL": 35.6, "Kr–C": 17.8, "Molière": 19.1}, "of_the_methods_but_Hartree–Fock": {"spread_in_%_of_r²SCAN's_distance": 16.4, "against_ZBL": "all stop the atoms closer together"}}, {"energy_eV": 3, "distance_Å": {"r²SCAN": 1.61, "LDA": 1.537, "PBE0": 1.624, "ωB97M-V": 1.637, "Hartree–Fock": 1.777, "MP2": 1.647, "CCSD(T)": 1.664, "ZBL": 2.055, "Kr–C": 1.852, "Molière": 1.893}, "formulas'_errors_in_%_of_r²SCAN's_distance": {"ZBL": 27.6, "Kr–C": 15.0, "Molière": 17.6}, "of_the_methods_but_Hartree–Fock": {"spread_in_%_of_r²SCAN's_distance": 7.9, "against_ZBL": "all stop the atoms closer together"}}, {"energy_eV": 10, "distance_Å": {"r²SCAN": 1.372, "LDA": 1.343, "PBE0": 1.376, "ωB97M-V": 1.379, "Hartree–Fock": 1.46, "MP2": 1.376, "CCSD(T)": 1.389, "ZBL": 1.634, "Kr–C": 1.521, "Molière": 1.581}, "formulas'_errors_in_%_of_r²SCAN's_distance": {"ZBL": 19.1, "Kr–C": 10.9, "Molière": 15.2}, "of_the_methods_but_Hartree–Fock": {"spread_in_%_of_r²SCAN's_distance": 3.3, "against_ZBL": "all stop the atoms closer together"}}, {"energy_eV": 30, "distance_Å": {"r²SCAN": 1.151, "LDA": 1.138, "PBE0": 1.151, "ωB97M-V": 1.152, "Hartree–Fock": 1.178, "MP2": 1.152, "CCSD(T)": 1.157, "ZBL": 1.299, "Kr–C": 1.233, "Molière": 1.305}, "formulas'_errors_in_%_of_r²SCAN's_distance": {"ZBL": 12.9, "Kr–C": 7.2, "Molière": 13.3}, "of_the_methods_but_Hartree–Fock": {"spread_in_%_of_r²SCAN's_distance": 1.7, "against_ZBL": "all stop the atoms closer together"}}, {"energy_eV": 100, "distance_Å": {"r²SCAN": 0.901, "LDA": 0.896, "PBE0": 0.9, "ωB97M-V": 0.9, "Hartree–Fock": 0.906, "MP2": 0.901, "CCSD(T)": 0.902, "ZBL": 0.98, "Kr–C": 0.94, "Molière": 1.014}, "formulas'_errors_in_%_of_r²SCAN's_distance": {"ZBL": 8.8, "Kr–C": 4.4, "Molière": 12.6}, "of_the_methods_but_Hartree–Fock": {"spread_in_%_of_r²SCAN's_distance": 0.8, "against_ZBL": "all stop the atoms closer together"}}, {"energy_eV": 300, "distance_Å": {"r²SCAN": 0.687, "LDA": 0.685, "PBE0": 0.687, "ωB97M-V": 0.687, "Hartree–Fock": 0.688, "MP2": 0.687, "CCSD(T)": 0.688, "ZBL": 0.729, "Kr–C": 0.703, "Molière": 0.765}, "formulas'_errors_in_%_of_r²SCAN's_distance": {"ZBL": 6.1, "Kr–C": 2.3, "Molière": 11.4}, "of_the_methods_but_Hartree–Fock": {"spread_in_%_of_r²SCAN's_distance": 0.4, "against_ZBL": "all stop the atoms closer together"}}, {"energy_eV": 1000, "distance_Å": {"r²SCAN": 0.4795, "LDA": 0.4788, "PBE0": 0.4795, "ωB97M-V": 0.4796, "Hartree–Fock": 0.4799, "MP2": 0.4798, "CCSD(T)": 0.4798, "ZBL": 0.4997, "Kr–C": 0.4844, "Molière": 0.519}, "formulas'_errors_in_%_of_r²SCAN's_distance": {"ZBL": 4.2, "Kr–C": 1.0, "Molière": 8.3}, "of_the_methods_but_Hartree–Fock": {"spread_in_%_of_r²SCAN's_distance": 0.2, "against_ZBL": "all stop the atoms closer together"}}, {"energy_eV": 3000, "distance_Å": {"r²SCAN": 0.3208, "LDA": 0.3205, "PBE0": 0.3208, "ωB97M-V": 0.3208, "Hartree–Fock": 0.3209, "MP2": 0.3209, "CCSD(T)": 0.3209, "ZBL": 0.3346, "Kr–C": 0.3249, "Molière": 0.3336}, "formulas'_errors_in_%_of_r²SCAN's_distance": {"ZBL": 4.3, "Kr–C": 1.3, "Molière": 4.0}, "of_the_methods_but_Hartree–Fock": {"spread_in_%_of_r²SCAN's_distance": 0.1, "against_ZBL": "all stop the atoms closer together"}}]}, "momentum_transfer_cross_section": {"about": "The classical scattering integral of 1 − cos θ over the impact area, at that energy in the centre-of-mass frame, by our own quadrature. A calculated curve counts only where it's positive, so the pair's attraction is left out. The nuclear stopping is the energy that the moving atom loses to one at rest, integrated over the impact area, and so is that area times half its loss in a head-on collision. It's for the elements' mean masses, and leaves out electronic stopping.", "values": [{"energy_eV": 100, "area_Å²": {"r²SCAN": 2.99, "LDA": 2.95, "PBE0": 2.98, "ωB97M-V": 2.98, "MP2": 2.98, "CCSD(T)": 3.0, "ZBL": 3.59, "Kr–C": 3.3, "Molière": 3.79}, "formulas'_errors_in_%_of_r²SCAN's_area": {"ZBL": 20.3, "Kr–C": 10.4, "Molière": 26.8}, "nuclear_stopping": {"N on Hg": {"energy_in_the_laboratory_eV": 107, "eV_Å²": {"r²SCAN": 39.0, "ZBL": 46.9}}, "Hg on N": {"energy_in_the_laboratory_eV": 1532, "eV_Å²": {"r²SCAN": 559.0, "ZBL": 672.0}}}}, {"energy_eV": 300, "area_Å²": {"r²SCAN": 1.8, "LDA": 1.79, "PBE0": 1.79, "ωB97M-V": 1.79, "MP2": 1.8, "CCSD(T)": 1.8, "ZBL": 2.06, "Kr–C": 1.91, "Molière": 2.25}, "formulas'_errors_in_%_of_r²SCAN's_area": {"ZBL": 14.4, "Kr–C": 6.1, "Molière": 25.4}, "nuclear_stopping": {"N on Hg": {"energy_in_the_laboratory_eV": 321, "eV_Å²": {"r²SCAN": 70.4, "ZBL": 80.5}}, "Hg on N": {"energy_in_the_laboratory_eV": 4596, "eV_Å²": {"r²SCAN": 1010.0, "ZBL": 1150.0}}}}, {"energy_eV": 1000, "area_Å²": {"r²SCAN": 0.926, "LDA": 0.923, "PBE0": 0.925, "ωB97M-V": 0.926, "MP2": 0.927, "CCSD(T)": 0.927, "ZBL": 1.01, "Kr–C": 0.948, "Molière": 1.11}, "formulas'_errors_in_%_of_r²SCAN's_area": {"ZBL": 9.3, "Kr–C": 2.3, "Molière": 20.2}, "nuclear_stopping": {"N on Hg": {"energy_in_the_laboratory_eV": 1070, "eV_Å²": {"r²SCAN": 121.0, "ZBL": 132.0}}, "Hg on N": {"energy_in_the_laboratory_eV": 15321, "eV_Å²": {"r²SCAN": 1730.0, "ZBL": 1890.0}}}}, {"energy_eV": 3000, "area_Å²": {"r²SCAN": 0.44, "LDA": 0.439, "PBE0": 0.44, "ωB97M-V": 0.44, "MP2": 0.44, "CCSD(T)": 0.44, "ZBL": 0.478, "Kr–C": 0.451, "Molière": 0.498}, "formulas'_errors_in_%_of_r²SCAN's_area": {"ZBL": 8.6, "Kr–C": 2.4, "Molière": 13.2}, "nuclear_stopping": {"N on Hg": {"energy_in_the_laboratory_eV": 3209, "eV_Å²": {"r²SCAN": 172.0, "ZBL": 187.0}}, "Hg on N": {"energy_in_the_laboratory_eV": 45963, "eV_Å²": {"r²SCAN": 2470.0, "ZBL": 2680.0}}}}]}, "electronic_states": {"about": "In r²SCAN. The screening is the energy as a share of the bare nuclei's repulsion. The spin is the excess of electrons with one spin over those with the other, or 2S. Where S² is well over S(S + 1), the determinant mixes several spin states, and its spin needn't be the true ground state's. Other methods' spins are given where their lowest configuration's differs. A dipole is positive if the second atom's end is. The next configuration's energy is over the lowest's, and is given only where one that was run lies within 1 eV. It has to differ in its numbers of σ, π, δ or φ electrons, or of doubly filled orbitals.", "values": [{"distance_Å": 0.2, "screening": 0.218, "electrons": "31 σ, 36 π, 16 δ, 4 φ", "spin": 1, "S²": 0.75, "highest_filled_level_eV": -3.02, "dipole_D": 0.22, "starts_tried": 4}, {"distance_Å": 0.25, "screening": 0.169, "electrons": "31 σ, 36 π, 16 δ, 4 φ", "spin": 1, "S²": 0.76, "highest_filled_level_eV": -2.97, "dipole_D": 1.34, "starts_tried": 6}, {"distance_Å": 0.3, "screening": 0.132, "electrons": "31 σ, 36 π, 16 δ, 4 φ", "spin": 1, "S²": 0.76, "highest_filled_level_eV": -4.77, "dipole_D": 1.13, "starts_tried": 5}, {"distance_Å": 0.35, "screening": 0.104, "electrons": "31 σ, 36 π, 16 δ, 4 φ", "spin": 1, "S²": 0.76, "highest_filled_level_eV": -6.0, "dipole_D": 0.69, "starts_tried": 6}, {"distance_Å": 0.4, "screening": 0.0827, "electrons": "31 σ, 36 π, 16 δ, 4 φ", "spin": 1, "S²": 0.75, "highest_filled_level_eV": -6.58, "dipole_D": 0.16, "starts_tried": 6}, {"distance_Å": 0.45, "screening": 0.067, "electrons": "31 σ, 36 π, 16 δ, 4 φ", "spin": 1, "S²": 0.75, "highest_filled_level_eV": -6.23, "dipole_D": -0.3, "starts_tried": 6}, {"distance_Å": 0.5, "screening": 0.0547, "electrons": "32 σ, 35 π, 16 δ, 4 φ", "spin": 1, "S²": 0.76, "highest_filled_level_eV": -5.78, "dipole_D": -3.21, "next_configuration_eV": 0.49, "starts_tried": 6}, {"distance_Å": 0.6, "screening": 0.0364, "electrons": "32 σ, 35 π, 16 δ, 4 φ", "spin": 1, "S²": 0.76, "highest_filled_level_eV": -5.13, "dipole_D": -2.21, "starts_tried": 8}, {"distance_Å": 0.7, "screening": 0.0243, "electrons": "32 σ, 35 π, 16 δ, 4 φ", "spin": 1, "S²": 0.76, "highest_filled_level_eV": -4.96, "dipole_D": -1.95, "starts_tried": 6}, {"distance_Å": 0.8, "screening": 0.0164, "electrons": "32 σ, 35 π, 16 δ, 4 φ", "spin": 1, "S²": 0.75, "highest_filled_level_eV": -4.91, "dipole_D": -1.79, "starts_tried": 6}, {"distance_Å": 0.9, "screening": 0.0112, "electrons": "32 σ, 35 π, 16 δ, 4 φ", "spin": 1, "S²": 0.75, "highest_filled_level_eV": -4.91, "dipole_D": -1.38, "starts_tried": 6}, {"distance_Å": 1.0, "screening": 0.00769, "electrons": "32 σ, 35 π, 16 δ, 4 φ", "spin": 1, "S²": 0.75, "highest_filled_level_eV": -4.95, "dipole_D": -0.71, "starts_tried": 6}, {"distance_Å": 1.1, "screening": 0.00524, "electrons": "32 σ, 35 π, 16 δ, 4 φ", "spin": 1, "S²": 0.75, "highest_filled_level_eV": -5.06, "dipole_D": 0.1, "starts_tried": 6}, {"distance_Å": 1.2, "screening": 0.00352, "electrons": "32 σ, 35 π, 16 δ, 4 φ", "spin": 1, "S²": 0.76, "highest_filled_level_eV": -5.2, "dipole_D": 0.9, "starts_tried": 6}, {"distance_Å": 1.3, "screening": 0.00232, "electrons": "32 σ, 35 π, 16 δ, 4 φ", "spin": 1, "S²": 0.76, "highest_filled_level_eV": -5.3, "dipole_D": 1.61, "starts_tried": 9}, {"distance_Å": 1.4, "screening": 0.00151, "electrons": "32 σ, 35 π, 16 δ, 4 φ", "spin": 1, "S²": 0.76, "highest_filled_level_eV": -5.35, "dipole_D": 2.18, "starts_tried": 9}, {"distance_Å": 1.5, "screening": 0.000967, "electrons": "32 σ, 35 π, 16 δ, 4 φ", "spin": 1, "S²": 0.76, "highest_filled_level_eV": -5.33, "dipole_D": 2.63, "spin_in_other_methods": {"Hartree–Fock": 3}, "starts_tried": 10}, {"distance_Å": 1.6, "screening": 0.000625, "electrons": "32 σ, 35 π, 16 δ, 4 φ", "spin": 1, "S²": 0.76, "highest_filled_level_eV": -5.27, "dipole_D": 2.99, "spin_in_other_methods": {"Hartree–Fock": 3}, "next_configuration_eV": 0.61, "starts_tried": 9}, {"distance_Å": 1.8, "screening": 0.000272, "electrons": "33 σ, 34 π, 16 δ, 4 φ", "spin": 3, "S²": 3.77, "highest_filled_level_eV": -5.17, "dipole_D": 0.51, "spin_in_other_methods": {"LDA": 1, "MP2": 1}, "next_configuration_eV": 0.2, "starts_tried": 11}, {"distance_Å": 2.0, "screening": 7.83e-05, "electrons": "33 σ, 34 π, 16 δ, 4 φ", "spin": 3, "S²": 3.77, "highest_filled_level_eV": -5.6, "dipole_D": 0.64, "next_configuration_eV": 0.86, "starts_tried": 8}, {"distance_Å": 2.2, "screening": 7.92e-06, "electrons": "33 σ, 34 π, 16 δ, 4 φ", "spin": 3, "S²": 3.77, "highest_filled_level_eV": -5.97, "dipole_D": 0.65, "starts_tried": 8}, {"distance_Å": 2.4, "screening": -1.32e-05, "electrons": "33 σ, 34 π, 16 δ, 4 φ", "spin": 3, "S²": 3.77, "highest_filled_level_eV": -6.3, "dipole_D": 0.55, "starts_tried": 7}]}, "convergence_with_the_basis": [{"distance_Å": 0.3, "r²SCAN_eV": {"double_zeta": 3571.9, "triple_zeta": 3552.5, "quadruple_zeta": 3550.3}, "triple_over_quadruple_in_%": 0.1}, {"distance_Å": 0.7, "r²SCAN_eV": {"double_zeta": 285.4, "triple_zeta": 279.4, "quadruple_zeta": 278.4}, "triple_over_quadruple_in_%": 0.4}, {"distance_Å": 1.2, "r²SCAN_eV": {"double_zeta": 24.47, "triple_zeta": 23.63, "quadruple_zeta": 23.52}, "triple_over_quadruple_in_%": 0.5}, {"distance_Å": 1.6, "r²SCAN_eV": {"double_zeta": 3.353, "triple_zeta": 3.152, "quadruple_zeta": 3.133}, "triple_over_quadruple_in_%": 0.6}], "against_VASP": {"about": "How close VASP's PAW files can come. These are other runs than those above: r²SCAN without spin and with Fermi smearing of 0.3 eV, for the pair and its atoms, so that both codes treat spin and occupations alike. The values are free energies. VASP had its PBE-made files, a cubic box of 11 Å and the stated cutoff. Its error is against PySCF with all electrons, and includes those of its frozen cores, its overlapping spheres, its cutoff and its box, and that of PySCF's basis. The box's reached 3.5% in tests with Cs, at 3 eV. VASP's error is given as a percentage only where the all-electron repulsion is over 3 eV. A null is a run that didn't converge or finish, as VASP's may not where its spheres overlap far.", "values": [{"distance_Å": 0.8, "all_electrons_eV": 161.7, "VASP_eV": {"N and Hg at 400 eV": 176.3, "N_h_GW and Hg_sv_GW at 900 eV": 168.0}, "error_in_%": {"N and Hg at 400 eV": 9.1, "N_h_GW and Hg_sv_GW at 900 eV": 3.9}}, {"distance_Å": 0.9, "all_electrons_eV": 96.99, "VASP_eV": {"N and Hg at 400 eV": 112.7, "N_h_GW and Hg_sv_GW at 900 eV": 102.2}, "error_in_%": {"N and Hg at 400 eV": 16.2, "N_h_GW and Hg_sv_GW at 900 eV": 5.3}}, {"distance_Å": 1.0, "all_electrons_eV": 58.6, "VASP_eV": {"N and Hg at 400 eV": 70.43, "N_h_GW and Hg_sv_GW at 900 eV": 61.91}, "error_in_%": {"N and Hg at 400 eV": 20.2, "N_h_GW and Hg_sv_GW at 900 eV": 5.6}}, {"distance_Å": 1.1, "all_electrons_eV": 35.02, "VASP_eV": {"N and Hg at 400 eV": 42.69, "N_h_GW and Hg_sv_GW at 900 eV": 36.87}, "error_in_%": {"N and Hg at 400 eV": 21.9, "N_h_GW and Hg_sv_GW at 900 eV": 5.3}}, {"distance_Å": 1.2, "all_electrons_eV": 20.31, "VASP_eV": {"N and Hg at 400 eV": 24.89, "N_h_GW and Hg_sv_GW at 900 eV": 21.18}, "error_in_%": {"N and Hg at 400 eV": 22.6, "N_h_GW and Hg_sv_GW at 900 eV": 4.3}}, {"distance_Å": 1.3, "all_electrons_eV": 11.14, "VASP_eV": {"N and Hg at 400 eV": 13.76, "N_h_GW and Hg_sv_GW at 900 eV": 11.48}, "error_in_%": {"N and Hg at 400 eV": 23.5, "N_h_GW and Hg_sv_GW at 900 eV": 3.1}}, {"distance_Å": 1.4, "all_electrons_eV": 5.489, "VASP_eV": {"N and Hg at 400 eV": 6.964, "N_h_GW and Hg_sv_GW at 900 eV": 5.632}, "error_in_%": {"N and Hg at 400 eV": 26.9, "N_h_GW and Hg_sv_GW at 900 eV": 2.6}}, {"distance_Å": 1.5, "all_electrons_eV": 2.088, "VASP_eV": {"N and Hg at 400 eV": 2.929, "N_h_GW and Hg_sv_GW at 900 eV": 2.165}}, {"distance_Å": 1.6, "all_electrons_eV": 0.111, "VASP_eV": {"N and Hg at 400 eV": 0.613, "N_h_GW and Hg_sv_GW at 900 eV": 0.165}}, {"distance_Å": 1.8, "all_electrons_eV": -1.507, "VASP_eV": {"N and Hg at 400 eV": -1.302, "N_h_GW and Hg_sv_GW at 900 eV": -1.471}}, {"distance_Å": 2.0, "all_electrons_eV": -1.729, "VASP_eV": {"N and Hg at 400 eV": -1.633, "N_h_GW and Hg_sv_GW at 900 eV": -1.702}}]}, "run_times": ["a free atom's levels in PySCF, in r²SCAN and then Hartree–Fock, to choose its frozen core, 2 runs (1 atoms): 2 to 8 s each on 16 vCPUs (AMD EPYC).", "all-electron runs of a free atom in PySCF: a search of its configurations in r²SCAN, and then LDA, PBE0, ωB97M-V, Hartree–Fock, MP2 and CCSD(T), 2 runs (1 atoms): 7 to 48 s each on 16 vCPUs (AMD EPYC, Intel Xeon).", "all-electron runs of the pair at each distance in PySCF: a search of its configurations in r²SCAN, and then LDA, PBE0, ωB97M-V, Hartree–Fock, MP2 and CCSD(T) (2 atoms): 1,402 s on 32 vCPUs (AMD EPYC).", "a search of the pair's configurations, in all-electron Hartree–Fock in PySCF (2 atoms): 1,596 s on 16 vCPUs (AMD EPYC).", "all-electron r²SCAN single points without spin in PySCF, of the pair and its atoms (2 atoms): 85 s on 16 vCPUs (AMD EPYC)."]}